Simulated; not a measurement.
{"formula": "C18H34MnN4O14", "space_group": "P-1", "property": "relaxed structure and formation energy", "method": {"name": "r²SCAN+rVV10", "program": "dft", "known_error": "On molecular and organic crystals with hydrogen in our tests, none with a Hubbard U, it put 14 formation energies 0.1 eV per atom below their measured enthalpies, and made volumes 5% too small, on average. Its competing phases and elements may have used any of our builds. Put on one zero, their energies agreed within 0.13 meV per atom in nine of ten, but about one magnetic run in fifty ended in another state."}, "notes": ["The hull is built from a list of measured and predicted phases of these elements, in the same method. Most of those were relaxed by a learned potential and then loosely by DFT, which in a few left the potential's cell as it was.", "In our tests the cohesive energies of 22 transition metals missed by 0.4 eV per atom on average, and a compound carries its elements' errors in proportion.", "The formation energy leaves out zero-point energy, which matters with so much hydrogen, and in our tests those of compounds rich in N–H bonds lay 0.06 to 0.19 eV per atom below their measured enthalpies.", "The cohesive energy is relative to free atoms, and not to free molecules.", "An organic compound can lie far above the hull and still keep, since its bonds change only over high barriers.", "The groups are judged by their atoms' distances, and leave out bonds to metals.", "A label such as N1 counts that element's sites, in the structure's order.", "The formation energy is relative to N₂ molecules, H₂ molecules, antiferromagnetic δ-Mn (lower in r²SCAN+rVV10 than its usual form), graphite and O₂ molecules.", "Our list of phases has no other structure of this formula, so none was compared.", "Without a U, the gap in r²SCAN+rVV10 of a compound with moments on an open d shell can be several times too narrow.", "r²SCAN+rVV10 can choose the wrong magnetic order, or give one to a crystal that really has none."], "caution": "Some of these results are doubtful; see the notes after them.", "values": {"formation_energy_eV_per_atom": -0.618, "energy_above_hull_meV_per_atom": 94, "cohesive_energy_eV_per_atom": 4.57, "band_gap_eV": 1.76, "gap_is_direct": false, "least_direct_gap_eV": 1.8, "density_g_per_cm3": 1.54, "volume_Å3_per_atom": 8.86, "magnetic_order": "ferromagnetic", "kind_of_order_is_decided_in_this_method": false, "net_moment_μB_per_formula_unit": 5.0, "covalent_groups_of_non_metals_per_formula_unit": {"C6H9N2": 2, "C3H2O4": 2, "H2O": 6}, "dimensions_of_bonding": 0, "is_polar": false, "nearest_neighbours_Å": {"H–O": 0.98, "N–H": 1.02, "H–C": 1.08, "C–O": 1.26, "N–C": 1.33, "C–C": 1.36, "Mn–O": 2.1}, "neighbours": {"N1": "1 H at 1.03 Å and 2 C at 1.35 and 1.36 Å (C–N–C 122°)", "N2": "2 H at 1.02 and 1.03 Å (119° apart) and 1 C at 1.33 Å", "H1, H2, H3, H5, H6, H10, H11 and H15": "1 C at 1.08 to 1.09 Å", "H4, H7 and H9": "1 N at 1.02 to 1.03 Å, facing 1 O at 1.77 to 1.83 Å (N–H···O 171 to 175°)", "H8, H12, H13, H14, H16 and H17": "1 O at 0.98 to 0.99 Å, facing 1 O at 1.65 to 1.72 Å (O–H···O 166 to 177°)", "Mn": "6 O (2 at 2.10 and 4 at 2.18 Å) [MnO₆ octahedron, angles 83 to 97°]", "C1": "2 H at 1.09 Å (109° apart) and 2 C at 1.52 and 1.53 Å (C–C–C 114°)", "C2 and C4": "2 O at 1.26 to 1.27 Å (123 to 124° apart) and 1 C at 1.52 to 1.53 Å", "C3": "1 H at 1.08 Å, 1 N at 1.35 Å and 1 C at 1.36 Å (N–C–C 121°)", "C5 and C8": "1 H at 1.08 Å and 2 C at 1.36 to 1.42 Å (C–C–C 119 to 121°)", "C6": "2 N at 1.33 and 1.36 Å and 1 C at 1.41 Å", "C7": "3 C (1 at 1.37, 1 at 1.42 and 1 at 1.49 Å)", "C9": "3 H at 1.09 Å and 1 C at 1.49 Å", "O1 and O2": "1 C at 1.26 to 1.27 Å and 1 Mn at 2.10 to 2.18 Å (C–O–Mn 125 to 129°)", "O3 and O4": "1 C at 1.26 Å", "O5": "2 H at 0.98 and 0.99 Å (107° apart) and 1 Mn at 2.18 Å", "O6 and O7": "2 H at 0.98 to 0.99 Å (103 to 106° apart)"}, "lowest_mixture_of_other_formulas": [{"formula": "H2O", "space_group": "R-3", "share_of_atoms": 0.275, "formation_energy_eV_per_atom": -1.067, "structure_is_from": "the Materials Project"}, {"formula": "NH3·H2O", "space_group": "Pbca", "share_of_atoms": 0.246, "formation_energy_eV_per_atom": -0.675}, {"formula": "C", "share_of_atoms": 0.243}, {"formula": "(NH4)2CO3·H2O", "space_group": "Pnma", "share_of_atoms": 0.18, "formation_energy_eV_per_atom": -0.855, "structure_is_from": "OQMD"}, {"formula": "MnO(OH)", "space_group": "P2_1/c", "share_of_atoms": 0.056, "formation_energy_eV_per_atom": -1.754, "structure_is_from": "the Materials Project"}], "energy_above_that_mixture_meV_per_atom": 94}, "structure": {"cell": {"a": 7.354, "b": 9.079, "c": 10.264, "alpha": 92.57, "beta": 93.94, "gamma": 112.63}, "sites": [["N", "2i", 0.1835, 0.9681, 0.3709], ["N", "2i", 0.2545, 0.1927, 0.5125], ["H", "2i", 0.0755, 0.6629, 0.9356], ["H", "2i", 0.1146, 0.7693, 0.2433], ["H", "2i", 0.1375, 0.5092, 0.1207], ["H", "2i", 0.1444, 0.0286, 0.2981], ["H", "2i", 0.1908, 0.6079, 0.4153], ["H", "2i", 0.1803, 0.5995, 0.6836], ["H", "2i", 0.233, 0.2541, 0.4352], ["H", "2i", 0.3288, 0.9112, 0.0537], ["H", "2i", 0.3203, 0.2548, 0.6004], ["H", "2i", 0.3269, 0.0163, 0.6917], ["H", "2i", 0.3508, 0.7796, 0.7689], ["H", "2i", 0.3665, 0.6593, 0.9922], ["H", "2i", 0.3968, 0.0922, 0.0199], ["H", "2i", 0.3933, 0.4112, 0.7974], ["H", "2i", 0.4295, 0.6733, 0.6517], ["H", "2i", 0.415, 0.5425, 0.2776], ["H", "2i", 0.4664, 0.731, 0.1314], ["Mn", "1a", 0, 0, 0], ["C", "2i", 0.0846, 0.3826, 0.089], ["C", "2i", 0.1208, 0.2905, 0.2013], ["C", "2i", 0.1649, 0.8154, 0.3439], ["C", "2i", 0.1737, 0.3589, 0.9639], ["C", "2i", 0.2053, 0.7296, 0.4392], ["C", "2i", 0.242, 0.0435, 0.4931], ["C", "2i", 0.2659, 0.802, 0.5686], ["C", "2i", 0.2836, 0.9572, 0.5939], ["C", "2i", 0.3089, 0.7097, 0.6746], ["O", "2i", 0.0489, 0.1392, 0.1867], ["O", "2i", 0.1318, 0.2185, 0.9153], ["O", "2i", 0.2183, 0.3699, 0.3042], ["O", "2i", 0.2813, 0.4812, 0.9113], ["O", "2i", 0.2935, 1.0049, 0.0589], ["O", "2i", 0.4177, 0.7612, 0.0487], ["O", "2i", 0.4691, 0.3655, 0.7442]], "relaxed_in": "r²SCAN+rVV10", "before_relaxation": {"source": "a measured one from the Crystallography Open Database", "space_group": "P-1", "cell": {"a": 7.669, "b": 9.107, "c": 10.338, "alpha": 92.78, "beta": 92.56, "gamma": 111.73}, "sites": [["N", "2i", 0.1762, 0.9692, 0.374], ["N", "2i", 0.2635, 0.1946, 0.5123], ["H", "2i", 0.0501, 0.6522, 0.9226], ["H", "2i", 0.1032, 0.7659, 0.2624], ["H", "2i", 0.14, 0.4948, 0.1203], ["H", "2i", 0.1483, 0.0222, 0.3127], ["H", "2i", 0.1769, 0.6217, 0.4174], ["H", "2i", 0.1938, 0.6122, 0.6782], ["H", "2i", 0.229, 0.2409, 0.451], ["H", "2i", 0.3107, 0.9147, 0.0402], ["H", "2i", 0.3148, 0.2416, 0.5828], ["H", "2i", 0.3215, 0.0004, 0.6696], ["H", "2i", 0.3453, 0.7715, 0.7487], ["H", "2i", 0.3741, 0.6763, 0.9978], ["H", "2i", 0.3757, 0.0739, 0.0126], ["H", "2i", 0.4048, 0.4053, 0.7791], ["H", "2i", 0.4077, 0.6735, 0.6399], ["H", "2i", 0.4473, 0.553, 0.2764], ["H", "2i", 0.455, 0.7337, 0.1132], ["Mn", "1a", 0, 0, 0], ["C", "2i", 0.0879, 0.3805, 0.0923], ["C", "2i", 0.1284, 0.2889, 0.2018], ["C", "2i", 0.1509, 0.8144, 0.3466], ["C", "2i", 0.1687, 0.3567, 0.9641], ["C", "2i", 0.1929, 0.7289, 0.4378], ["C", "2i", 0.2426, 0.0436, 0.4924], ["C", "2i", 0.261, 0.8007, 0.5641], ["C", "2i", 0.2843, 0.9555, 0.5897], ["C", "2i", 0.3058, 0.7063, 0.6666], ["O", "2i", 0.0668, 0.1389, 0.1864], ["O", "2i", 0.1238, 0.2176, 0.9135], ["O", "2i", 0.218, 0.3665, 0.3025], ["O", "2i", 0.273, 0.4772, 0.9123], ["O", "2i", 0.2797, 0.9934, 0.0337], ["O", "2i", 0.4201, 0.7607, 0.048], ["O", "2i", 0.4687, 0.3684, 0.7417]]}}, "measured": ["Measured at 150 K: a = 7.669 Å, b = 9.107 Å, c = 10.338 Å, α = 92.78°, β = 92.56° and γ = 111.73° (Choudhury et al., Dalton Transactions, 2009; COD 7002287). The relaxed volume is 5.9% smaller. In the measured cell, the relaxed fractional coordinates put every atom within 0.28 Å of its measured place."], "notes_on_the_results": {"notes": ["DFT reaches this structure both by itself and after a learned potential has taken the relaxation's first steps. No distortion of lower symmetry was looked for, except any that an order of spins or orbitals brings, so the crystal may be unstable against one.", "Its volume ends 6% smaller than in the measured structure from which it began. The calculation leaves out thermal and zero-point expansion.", "The strongest bonds, judged by their lengths, form separate MnH₈C₆O₁₀, C₆H₉N₂ and H₂O groups, and the shortest contact between those is H–O at 1.65 Å. Between atoms other than H it is O–O at 2.64 Å.", "The magnetic order is undecided, since the lowest states are too close to rank with confidence. The spins lie 7.4 Å or more apart and hardly couple, so they would be paramagnetic at all but the lowest temperatures.", "The band gap is indirect, from Γ to the zone-boundary point k = (0, 0.5, 0). Both edges of the gap belong to the majority spin. The least direct gap within one spin lies at the zone-boundary point k = (0, 0.5, 0). Here k is in the reciprocal axes of the conventional cell."]}, "run_times": {"relaxation_and_ground_state": ["The learned potential PET-OMat, first guess at the structure, which DFT may not use (71 atoms): 37 s on 4 vCPUs (AMD EPYC).", "r²SCAN+rVV10 single point, 18 runs (spin-polarised): from 9 s (71 atoms, 12 k-points, light settings) to 2.8 min (71 atoms, 72 k-points) on 16 vCPUs, summing to 9.0 min.", "r²SCAN+rVV10 relaxation, 6 runs (spin-polarised): from 17 s (71 atoms, 18 k-points, 2 steps) to 84 s (71 atoms, 18 k-points, 14 steps) on 16 vCPUs (AMD EPYC), summing to 4.5 min.", "r²SCAN+rVV10 single point with band energies, 2 runs (71 atoms, 72 k-points, spin-polarised): 52 s (bands at 32 k-points) and 2.3 min (bands at 65 k-points) on 16 vCPUs.", "Together these used 4.5 vCPU-hours."]}}